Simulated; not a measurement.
{"subject": "Diffusion of one Ir adatom on Ru(0001) under 1.5% of biaxial compression", "series": ["Adatoms on Ru(0001) under 1.5% of biaxial compression, in which the adatom changes", "Ir adatoms on Ru(0001), under strain, in which the biaxial strain changes"], "substrate": "The cell has Ru₆₄ and one adatom, in 10.62 × 10.62 Å at 60°, and is 21.9 Å high. It was cut from the hcp crystal (a = 2.697 Å in r²SCAN+rVV10, and r²SCAN+rVV10's c/a of 1.577), with close-packed rows along x, and its lowest 32 atoms are held. The clean slab was relaxed in each semilocal method, also from one random shake, which found nothing lower by over 0.02 eV. No other reconstruction was tried, whatever the real face does.", "method": {"r²SCAN+rVV10": "Plane-wave PAW in the DFT code, with a cutoff of 570 eV (the middle of a smooth one), 3 × 3 k-points centred on Γ, Gaussian smearing of 0.15 eV extrapolated to zero, and a dipole correction. Spin is collinear, with a free moment. Each site and saddle is converged to 0.03 eV/Å on DFT's own forces, and each saddle's DFT curvature along its path is negative or nearly zero, unless a doubt says otherwise. Forces had an SCF tolerance of 1e-6 eV an atom, which is looser than the default. Each energy had the default, and the program's search for lower electronic states.", "PBEsol": "Converged in the same way at its own lattice constant (-0.2%), with a cutoff of 420 eV. Its points began at r²SCAN+rVV10's, and it had no search of its own for other sites or paths.", "RPBE": "Converged in the same way at its own lattice constant (+1.4%), with a cutoff of 420 eV. Its points began at r²SCAN+rVV10's, and it had no search of its own for other sites or paths.", "search": "The learned potential PET-MAD-S v1.6.0, corrected to this case's 12 r²SCAN+rVV10 points, proposed the structures. From 6 unlike places it found 2 sites and traced 2 paths between sites, and 1 exchange with one surface atom, of which DFT followed the lowest if it came within about 0.6 eV of the hops. Every energy here is DFT's, but which sites a saddle joins, and the stability of each point in other directions, rest on that corrected potential. An exchange that DFT didn't follow can still end far below the adatom's lowest site.", "left_out": "The energies have no zero-point or thermal part, and no spin–orbit coupling. The cell is neutral, and the surface has no defects but those named."}, "known_errors": ["No measurement on a strained, capped, alloyed or partly covered metal was compared. Against 87 measured barriers on flat faces, mostly of metals, r²SCAN+rVV10's median error is 26% (0.08 eV), more often too high than too low, which misses our mark of 20%. Between cases that share an adatom or a substrate and differ by over 0.1 eV, it has the right order in 169 of 186 pairs, with a mean error of 47% of the mean difference. The measurements have errors too, and those of different laboratories sometimes differ severalfold. On the 67 that all three have, the median errors are 25% in r²SCAN+rVV10, 26% in PBEsol and 19% in RPBE.", "Against 26 measured adsorption energies of metal atoms, nearly all on metals, r²SCAN+rVV10's median error is 26% (0.53 eV; always guessing the measured median gives 15%), and it binds too strongly in 21. That misses our mark of 10%.", "A harder search from other starts, begun on another potential, was made for 24 random cases of this sort. It changed none of 31 barriers by over 0.03 eV, and 2 more had a value in only one of the searches. Rearranged structures are only met by chance, and it met one over 0.1 eV below the usual search's lowest in 1 of those cases. In one its lowest site was 1.6 eV (20%) higher.", "In 15 random cases on flat metals, two more layers with a finer k-mesh and more vacuum changed barriers by a mean of 0.01 eV (2% of their mean size) and at most 0.03 eV, and adsorption energies by a mean of 0.04 eV (1% or less of their mean size) and at most 0.14 eV. In 1 case the larger cell gave no barrier. In one more the two cells' lowest sites were unlike structures, 2.8 eV apart.", "In 11 random cases on flat metals, a wider cell changed barriers by a mean of 0.01 eV (3% of their mean size) and at most 0.07 eV, and adsorption energies by a mean of 0.04 eV (1% of their mean size) and at most 0.11 eV. In one more the two cells' lowest sites were unlike structures, 1.1 eV apart."], "meanings": "An adsorption energy is from the clean slab and the free atom, and is negative where the atom binds. A barrier for hopping is the highest saddle on the lowest route that was found from the adatom's lowest site to a copy of it, less that site's energy. A structure counts as rearranged, and not as a site, if an atom of the slab has left its place, or if the adatom lies over 2 Å below where it would touch the slab from above (by covalent radii).", "energies_eV": {"barrier for hopping, in the easiest direction": {"r²SCAN+rVV10": 0.464, "PBEsol": 0.47, "RPBE": 0.433}, "adsorption energy": {"r²SCAN+rVV10": -5.981, "PBEsol": -6.725, "RPBE": -5.297}}, "agreement_between_methods": ["The barrier for hopping spans 0.037 eV among these 3 methods, or 8% of their mean size.", "The adsorption energy spans 1.428 eV among these 3 methods, or 24% of their mean size.", "They agree on the sign of each energy that more than one of them gives."], "rates_per_second": {"about": "At 25, 100, 250 and 400 °C, for crossing one copy of that saddle from the site that its barrier counts from, by transition-state theory with no tunnelling or recrossing. Every method takes r²SCAN+rVV10's prefactors, which treat the adatom alone, on a held slab, as a quantum harmonic oscillator. The prefactors haven't been checked against measurements, and an error of 0.1 eV in a barrier changes a rate 49-fold at 25 °C and 5.6-fold at 400 °C.", "hopping, in the easiest direction": {"prefactor": "2.6e12, 2.6e12, 2.6e12, 2.6e12 (from vibrations of 2.6, 2.6 and 4.9 THz at the site, and 2.7 and 4.9 THz across the saddle)", "r²SCAN+rVV10": "3.8e4, 1.4e6, 8.9e7, 8.8e8", "PBEsol": "3.0e4, 1.2e6, 7.8e7, 7.9e8", "RPBE": "1.3e5, 3.7e6, 1.8e8, 1.5e9", "fastest_over_slowest": "4.2, 3.2, 2.3, 1.9"}}, "routes_in_r²SCAN+rVV10": {"barrier for hopping, in the easiest direction": "Routes of this height span the whole plane. On the corrected potential one of them has 2 moves, of 1.5 and 1.5 Å, and advances by (-1.3, -2.3) Å."}, "sites_and_saddles_in_r²SCAN+rVV10": {"lowest site": {"place": "an hcp hollow (above an atom of the second layer)", "nearest_neighbours_A": "3 Ru at 2.41", "height_over_the_clean_slab's_outermost_atom_A": 1.82, "most_displaced_atom_of_the_slab": "Ru, by 0.15 Å", "adatom's_Bader_charge_e": -0.34, "adatom's_Hirshfeld_moment_muB": 0.0, "change_in_the_work_function_eV": -0.38, "atoms_around_the_adatom_A": "Ir 0.00 0.00 0.00; Ru 1.44 -0.83 -1.75; Ru -1.44 -0.83 -1.75; Ru 0.00 1.66 -1.75; Ru 0.00 -3.08 -1.82; Ru -2.67 1.54 -1.82; Ru 2.67 1.54 -1.82; Ru 0.00 0.00 -3.91"}, "saddle of the hop": {"energy_over_the_lowest_site_eV": 0.464, "place": "0.2 Å from a bridge", "nearest_neighbours_A": "2 Ru at 2.38, 1 Ru at 2.76", "height_over_the_clean_slab's_outermost_atom_A": 1.93, "most_displaced_atom_of_the_slab": "Ru, by 0.12 Å", "adatom's_Bader_charge_e": -0.32, "adatom's_Hirshfeld_moment_muB": 0.91, "cell's_moment_muB": 1.69, "change_in_the_work_function_eV": -0.37, "adatom's_rough_share_of_the_motion_along_the_path": 0.93, "atoms_around_the_adatom_A": "Ir 0.00 0.00 0.00; Ru -0.90 1.14 -1.88; Ru 0.53 -1.35 -1.88; Ru 1.77 1.02 -1.85; Ru -2.19 -1.27 -1.90; Ru 0.46 3.35 -1.93; Ru 3.13 -1.28 -1.93; Ru -0.87 -0.50 -4.03; Ru -3.55 1.03 -1.94; Ru -0.88 -3.59 -1.94"}, "other site 1": {"energy_over_the_lowest_site_eV": 0.358, "place": "an fcc hollow (above no atom of the second layer)", "nearest_neighbours_A": "3 Ru at 2.43", "height_over_the_clean_slab's_outermost_atom_A": 1.93, "most_displaced_atom_of_the_slab": "Ru, by 0.13 Å", "adatom's_Bader_charge_e": -0.32, "adatom's_Hirshfeld_moment_muB": 0.76, "cell's_moment_muB": 1.35, "change_in_the_work_function_eV": -0.36, "atoms_around_the_adatom_A": "Ir 0.00 0.00 0.00; Ru -1.40 0.81 -1.82; Ru 1.40 0.81 -1.82; Ru 0.00 -1.61 -1.82; Ru -2.67 -1.54 -1.92; Ru 0.00 3.08 -1.92; Ru 2.67 -1.54 -1.92"}}, "clean_surface": {"work_function_eV": {"r²SCAN+rVV10": 5.23, "PBEsol": 5.25, "RPBE": 4.91}, "top_layer's_d_band_centre_from_the_Fermi_level_eV": {"r²SCAN+rVV10": {"Ru": -1.63}}}, "free_atom": {"moment_muB": {"r²SCAN+rVV10": 3.0, "PBEsol": 3.0, "RPBE": 3.0}}, "run_times": ["r²SCAN+rVV10 relaxation of a bulk metal in the DFT code (2 atoms): 12 s on 8 vCPUs (AMD EPYC).", "r²SCAN+rVV10 relaxation of a clean slab (64 atoms): 849 s on 16 vCPUs (AMD EPYC).", "search for sites and paths on the learned potential PET-MAD-S v1.6.0 (65 atoms): 217 s on 8 vCPUs (AMD EPYC).", "r²SCAN+rVV10 single points that steer the search in the DFT code, 2 runs (65 atoms): 363 to 806 s each on 16 vCPUs (AMD EPYC, AMD EPYC 9755).", "search for sites and paths on the learned potential PET-MAD-S v1.6.0, corrected to the DFT points so far, 3 runs (65 atoms): 80 to 144 s each on 8 vCPUs (Intel Xeon).", "r²SCAN+rVV10 points that settle a minimum, and its search for lower states, in the DFT code, 2 runs (65 atoms): 1,241 to 1,722 s each on 16 vCPUs (AMD EPYC, Intel Xeon).", "r²SCAN+rVV10 points that settle a saddle, and its search for lower states, in the DFT code (65 atoms): 2,767 s on 16 vCPUs (Intel Xeon).", "r²SCAN+rVV10 single point of a clean slab, with the search for lower states, in the DFT code (64 atoms): 3,320 s on 16 vCPUs (AMD EPYC 9755).", "r²SCAN+rVV10 states of a free atom in the DFT code (1 atoms): 242 s on 8 vCPUs (AMD EPYC).", "r²SCAN+rVV10 single points for the adatom's vibrations in the DFT code, 2 runs (65 atoms): 561 to 1,869 s each on 16 vCPUs (AMD EPYC 9755, Intel Xeon).", "PBEsol relaxation of a bulk metal in the DFT code (2 atoms): 8 s on 8 vCPUs (AMD EPYC).", "PBEsol relaxation of a clean slab, 2 runs (64 atoms): 26 to 295 s each on 16 vCPUs (AMD EPYC).", "PBEsol single point of a clean slab, with the search for lower states, in the DFT code (64 atoms): 287 s on 16 vCPUs (AMD EPYC).", "PBEsol states of a free atom in the DFT code (1 atoms): 30 s on 8 vCPUs (AMD EPYC).", "PBEsol points that settle a minimum, and its search for lower states, in the DFT code (65 atoms): 369 s on 16 vCPUs (Intel Xeon 6975P-C).", "PBEsol points that settle a saddle, and its search for lower states, in the DFT code (65 atoms): 881 s on 16 vCPUs (Intel Xeon).", "RPBE relaxation of a bulk metal in the DFT code (2 atoms): 8 s on 8 vCPUs (AMD EPYC).", "RPBE relaxation of a clean slab, 2 runs (64 atoms): 19 to 280 s each on 16 vCPUs (AMD EPYC).", "RPBE single point of a clean slab, with the search for lower states, in the DFT code (64 atoms): 216 s on 16 vCPUs (AMD EPYC).", "RPBE states of a free atom in the DFT code (1 atoms): 49 s on 8 vCPUs (AMD EPYC).", "RPBE points that settle a minimum, and its search for lower states, in the DFT code (65 atoms): 239 s on 16 vCPUs (Intel Xeon).", "RPBE points that settle a saddle, and its search for lower states, in the DFT code (65 atoms): 507 s on 16 vCPUs (AMD EPYC)."]}